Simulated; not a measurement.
{"formula": "Ir7Pt", "space_group": "Fm-3m", "property": "plasma frequency and Fermi velocity", "method": {"name": "r²SCAN", "program": "The DFT code and BoltzTraP2 26.3.1", "known_error": "In our tests on 28 metals, its plasma frequencies missed the measured ones by 13% in the median and were mostly too high, most of all in the magnets Fe and FeSn, at 1.7 and 2.6 times the measured."}, "notes": ["BoltzTraP2 interpolated the bands from 2925 irreducible k-points. The sums over the Fermi surface are at 300 K, without spin–orbit coupling. The plasma frequency is Drude's, unscreened. All electrons are taken to have one mean free path λ, which isn't calculated. Correlations that make electrons heavier are left out."], "values": {"plasma_frequency_eV": 8.96, "rms_fermi_velocity_1e5_m_per_s": 6.52, "resistivity_times_mean_free_path_1e-16_ohm_m2": 4.2}, "structure": {"cell": {"a": 7.71}, "sites": [["Ir", "4a", 0, 0, 0], ["Ir", "24d", 0, 0.25, 0.25], ["Pt", "4b", 0.5, 0.5, 0.5]], "relaxed_in": "r²SCAN", "starting_structure": "a calculated one from the Alexandria database"}, "ground_state": {"method": "r²SCAN", "program": "dft", "energy_above_hull_meV_per_atom": 53, "magnetic_order": "none"}, "notes_on_the_results": {"notes": ["On their own k-mesh, these sums have 1.04 states per eV and atom at the Fermi level."]}, "run_times": {"this_property": ["r²SCAN single point with band energies, 3 runs (8 atoms, 7×7×7 k-mesh): from 6 s (bands at 35 k-points) to 18 s (bands at 165 k-points) on 4 vCPUs (AMD EPYC), summing to 33 s.", "r²SCAN single point with band energies, 10 runs (8 atoms, 7×7×7 k-mesh): from 7 s (bands at 320 k-points) to 20 s (bands at 1,059 k-points) on 16 vCPUs (AMD EPYC), summing to 2.1 min.", "BoltzTraP2, band interpolation and Boltzmann transport, 6 runs (8 atoms, 14 bands): from 20 s (35 irreducible k-points) to 3.2 min (2,925 irreducible k-points) on 4 vCPUs (AMD EPYC), summing to 5.8 min.", "Together these used 60 vCPU-minutes."]}}